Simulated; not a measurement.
{"material": "amorphous Hf₆₅Lu₁₅Al₁₂Ta₈ oxide", "family": "amorphous high-κ oxides", "design": {"base": "Hf", "second": "Al", "second_percent": 12, "third": "Ta", "third_percent": 8, "fourth": "Lu", "fourth_percent": 15, "nitrogen": 0}, "nominal_atomic_percent": {"Al": 4.13, "Hf": 22.38, "Lu": 5.16, "O": 65.58, "Ta": 2.75}, "method": "One cell of this glass, which learned potentials quenched from the melt and DFT then relaxed. One cell's values scatter about the glass's. Springs kept the hot anions from pairing. So fast a quench leaves more disorder than a real glass has, and the composition may really crystallise or unmix. VASP then calculated the cells in r²SCAN+rVV10 at one k-point, without spin. A cell counts as relaxed if no force is over 0.15 eV/Å. A learned potential proposes how the ions follow a strain or a field, and directions in which it slides are pinned. That can leave one cell's modulus a fifth too high. The moduli are Voigt's averages, an upper bound. Neighbours are counted within 1.32 times the cation's usual distance to its three nearest anions, and their means are over the cations. The mean bond length averages each kind of bond's median. The formation energy is from the elements' crystals and molecules, whose runs had their own cutoff and k-meshes, with no correction. The electrons' responses are plain r²SCAN's. The spectrum is of independent electrons on a finer mesh, with the empty bands raised by HSE06's shift. Tauc's line is fitted where α is 30,000 to 200,000 per cm, and no gap is given where it ends well below the cells' lowest transitions. The index is at 633 nm, from ε∞ in a finite field, with that spectrum's dispersion.", "check_against_measurements": {"summary": "Against measurements on dense films and bulk glasses of oxides and oxynitrides, this method's mean error, and its root-mean-square error in a change, were: density 1% low and 5% (45 cases); Young's modulus 18% low and 21% (29 cases); index 1% high and 3% (34 cases); dielectric constant κ 3% low and 37% (76 cases); Tauc gap 13% low and 23% (31 cases, and 1 with no value). Over amorphous materials of all sorts, they were 1% high and 2% for 50 bond lengths, and 1% high and 13% for 53 coordination numbers. No formation energy or thermal conductivity was compared.", "properties": {"density": {"bar": "met", "least_change_taken_as_resolved": "12%"}, "Young's modulus": {"bar": "missed, with an error in a change of 21% (23% among films), against a bar of 11% and 64% for predicting no change", "least_change_taken_as_resolved": "26%"}, "refractive index": {"bar": "missed, with an error in a change of 4.1% among films, against a bar of 3.5% and 19% for predicting no change", "least_change_taken_as_resolved": "7%"}, "dielectric constant κ": {"bar": "missed, with an error in a change of 37% (45% among films), against a bar of 15% and 90% for predicting no change", "least_change_taken_as_resolved": "57%"}, "Tauc gap": {"bar": "missed, with an error in a change of 23%, against a bar of 9% and 39% for predicting no change", "least_change_taken_as_resolved": "26%"}, "mean bond length": {"bar": "missed, with an error in a change of 2.7% among films, against a bar of 2% and 22% for predicting no change", "least_change_taken_as_resolved": "4%"}, "mean coordination number": {"bar": "missed, with an error in a change of 13% (15% among films), against a bar of 10% and 69% for predicting no change", "least_change_taken_as_resolved": "17%"}}}, "atoms_in_the_cell": {"Al": 4, "Hf": 22, "Lu": 5, "O": 65, "Ta": 3}, "density_g_per_cm3": 8.552, "youngs_modulus_gpa": 128.658, "mean_coordination": 6.0, "mean_bond_length_angstrom": 2.087, "formation_energy_ev_per_atom": -3.6, "bulk_modulus_gpa": 113.19, "shear_modulus_gpa": 49.085, "failures": [], "structure_from_the_learned_potential": {"cubic_cell_side_angstrom": 10.895, "positions_angstrom": {"Al": [[2.349, 0.596, 5.792], [6.925, 8.42, 2.141], [10.628, 1.617, 6.697], [3.846, 8.567, 3.215]], "Hf": [[4.468, 2.99, 3.811], [5.314, 4.338, 9.171], [0.869, 2.418, 3.701], [4.472, 5.915, 1.092], [1.373, 10.33, 2.463], [10.324, 0.943, 9.438], [7.081, 5.44, 3.242], [5.664, 2.164, 0.727], [4.645, 5.592, 6.2], [6.824, 10.594, 8.45], [9.944, 5.317, 5.287], [6.923, 8.003, 5.643], [0.001, 5.669, 0.465], [1.487, 9.725, 8.238], [4.554, 9.589, 0.256], [5.584, 0.055, 3.96], [5.269, 2.114, 6.786], [9.395, 9.134, 10.863], [8.108, 3.543, 7.845], [1.569, 2.856, 0.43], [9.135, 3.008, 1.46], [9.702, 7.095, 7.943]], "Lu": [[7.812, 6.278, 10.431], [9.94, 7.711, 2.94], [2.014, 5.533, 3.164], [1.618, 5.661, 8.456], [4.484, 7.624, 8.76]], "O": [[5.023, 9.111, 4.584], [2.146, 8.637, 3.935], [5.79, 9.155, 9.512], [8.594, 5.403, 8.558], [2.738, 5.008, 1.121], [0.037, 0.173, 7.616], [2.143, 9.724, 6.185], [7.017, 3.375, 9.533], [5.266, 0.586, 10.449], [7.737, 9.335, 0.957], [5.229, 4.494, 2.826], [0.504, 4.339, 4.421], [9.415, 7.252, 0.814], [5.749, 6.175, 9.859], [9.878, 2.495, 8.069], [1.298, 1.329, 1.854], [10.546, 9.526, 1.874], [0.194, 7.144, 4.74], [7.518, 0.309, 3.811], [0.194, 9.934, 9.915], [5.197, 4.079, 0.311], [4.152, 2.763, 8.464], [8.56, 10.83, 9.598], [4.016, 7.665, 0.075], [9.033, 5.812, 3.534], [3.089, 10.063, 9.72], [0.066, 5.613, 7.048], [9.011, 4.782, 0.542], [2.543, 0.66, 7.624], [1.073, 4.379, 10.054], [3.82, 5.48, 8.121], [4.993, 1.408, 2.521], [4.068, 1.013, 5.205], [8.601, 6.987, 6.198], [7.132, 1.665, 7.456], [2.448, 7.812, 7.9], [3.118, 9.684, 1.821], [1.519, 1.519, 9.702], [6.6, 6.666, 1.634], [8.583, 8.037, 9.327], [1.159, 2.081, 5.803], [6.179, 6.061, 4.873], [3.479, 2.166, 0.107], [7.175, 9.603, 6.793], [4.981, 0.43, 7.915], [6.219, 2.133, 4.88], [7.558, 1.933, 0.978], [3.872, 6.862, 2.787], [7.704, 8.139, 3.679], [9.77, 2.036, 3.209], [0.183, 8.389, 7.113], [0.699, 6.678, 2.023], [2.63, 3.295, 3.251], [5.442, 9.379, 2.202], [6.096, 4.185, 7.214], [7.754, 3.529, 3.116], [5.525, 7.289, 6.951], [0.326, 3.905, 1.786], [2.863, 6.414, 5.498], [8.647, 3.761, 5.745], [1.529, 0.428, 4.158], [4.144, 3.695, 5.646], [9.333, 1.214, 5.629], [0.174, 6.774, 9.589], [10.321, 2.125, 0.132]], "Ta": [[1.645, 7.927, 5.739], [3.449, 1.109, 9.291], [8.209, 2.006, 4.426]]}}, "structure_relaxed_by_dft": {"cubic_cell_side_angstrom": 10.803, "positions_angstrom": {"Al": [[2.336, 0.551, 5.769], [6.879, 8.401, 2.126], [10.589, 1.631, 6.701], [3.783, 8.524, 3.212]], "Hf": [[4.434, 2.967, 3.673], [4.979, 4.109, 9.231], [0.877, 2.391, 3.761], [4.489, 5.888, 1.103], [1.335, 10.277, 2.438], [10.327, 0.978, 9.451], [7.0, 5.358, 3.169], [5.927, 2.199, 0.601], [4.617, 5.487, 6.187], [6.871, 10.475, 8.32], [9.78, 5.251, 5.25], [6.805, 7.924, 5.554], [10.721, 5.677, 0.454], [1.489, 9.602, 8.219], [4.554, 9.519, 0.272], [5.544, 0.071, 3.852], [5.226, 2.093, 6.642], [9.279, 9.098, 10.784], [7.934, 3.432, 7.833], [1.734, 2.999, 0.526], [9.156, 3.027, 1.499], [9.528, 7.019, 7.874]], "Lu": [[7.591, 6.248, 10.372], [9.851, 7.683, 2.954], [1.96, 5.52, 3.174], [1.541, 5.55, 8.353], [4.389, 7.582, 8.702]], "O": [[5.001, 9.022, 4.584], [2.079, 8.549, 3.898], [5.784, 9.11, 9.402], [8.368, 5.293, 8.541], [2.802, 4.887, 1.055], [0.105, 0.207, 7.628], [2.127, 9.6, 6.148], [6.613, 2.854, 9.393], [5.025, 0.621, 10.481], [7.554, 9.331, 0.871], [5.087, 4.587, 2.865], [0.496, 4.278, 4.461], [9.246, 7.228, 0.844], [5.532, 6.022, 9.746], [9.775, 2.482, 8.057], [1.38, 1.374, 1.855], [10.383, 9.511, 1.863], [0.188, 6.991, 4.693], [7.491, 0.262, 3.837], [0.222, 9.857, 9.902], [5.67, 4.202, 0.501], [3.883, 2.713, 8.062], [8.541, 10.795, 9.517], [3.981, 7.62, 0.101], [8.96, 5.711, 3.445], [3.11, 9.895, 9.589], [10.738, 5.496, 7.024], [8.856, 4.75, 0.528], [2.555, 0.558, 7.581], [1.016, 4.345, 10.0], [3.714, 5.382, 8.069], [5.048, 1.449, 2.383], [4.01, 0.963, 5.109], [8.506, 6.868, 6.107], [7.167, 1.591, 7.112], [2.361, 7.672, 7.802], [3.096, 9.66, 1.83], [1.677, 1.473, 9.818], [6.52, 6.684, 1.63], [8.443, 7.987, 9.25], [1.245, 2.086, 5.838], [6.175, 5.954, 4.852], [3.762, 2.754, 10.487], [7.241, 9.461, 6.715], [5.045, 0.47, 7.89], [6.13, 2.111, 4.744], [7.751, 1.765, 0.935], [3.81, 6.842, 2.762], [7.673, 8.093, 3.639], [9.717, 2.082, 3.24], [0.113, 8.3, 7.046], [0.717, 6.696, 1.949], [2.581, 3.276, 3.129], [5.391, 9.343, 2.235], [5.959, 4.111, 7.269], [7.617, 3.43, 3.06], [5.438, 7.234, 6.889], [0.352, 3.998, 1.8], [2.823, 6.31, 5.451], [8.481, 3.694, 5.75], [1.42, 0.387, 4.18], [4.132, 3.652, 5.51], [9.41, 1.171, 5.549], [0.114, 6.737, 9.487], [10.372, 2.216, 0.169]], "Ta": [[1.605, 7.824, 5.72], [3.489, 1.133, 9.172], [8.148, 1.965, 4.473]]}}, "run_times": ["melt and quench on the learned potential PET-MAD-S 1.6 (with VASP's single points, to correct its pressure), 6 runs (99 to 101 atoms): 9,806 to 13,477 s each on 4 vCPUs (AMD EPYC).", "r²SCAN+rVV10 relaxation in VASP, 6 runs (99 to 101 atoms): 978 to 4,773 s each on 16 vCPUs (AMD EPYC, Intel Xeon).", "r²SCAN response to a field in VASP, 4 runs (99 to 101 atoms): 2,357 to 3,168 s each on 16 vCPUs (AMD EPYC).", "r²SCAN+rVV10 force constants in VASP, 4 runs (99 to 101 atoms): 610 to 1,443 s each on 16 vCPUs (AMD EPYC).", "r²SCAN+rVV10 elastic constants in VASP, 6 runs (99 to 101 atoms): 1,210 to 2,016 s each on 16 vCPUs (AMD EPYC, Intel Xeon).", "HSE06 levels in VASP, 4 runs (99 to 101 atoms): 307 to 602 s each on 16 vCPUs (AMD EPYC).", "r²SCAN optical spectrum in VASP, 4 runs (99 to 101 atoms): 913 to 1,335 s each on 16 vCPUs (AMD EPYC)."]}